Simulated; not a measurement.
{"formula": "K3CuMg2Cl9", "space_group": "C2/m", "property": "refractive index and optical absorption", "method": {"name": "r²SCAN by independent particles, moved to HSE06's gap, without excitons, local fields, phonons or spin–orbit coupling", "program": "dft", "known_error": "We have no test on magnets, and in our tests on 54 other crystals with direct gaps over 1.2 eV, it missed the refractive index measured below the gap by 3% on average."}, "notes": ["The onsets share the error of HSE06's gap. In our tests on 44 magnetic insulators of 3d metals, HSE06 missed the measured gap, mostly an edge of absorption, by 0.7 eV on average, and was usually too wide.", "The remaining notes are on the crystal's structure and ground state.", "r²SCAN can choose the wrong magnetic order, or give one to a crystal that really has none."], "caution": "Some of these results are doubtful; see the notes after them.", "structure": {"cell": {"a": 12.06, "b": 7.009, "c": 8.523, "beta": 92.12}, "sites": [["K", "2a", 0, 0, 0], ["K", "4i", 0.3412, 0, 0.3269], ["Cu", "2c", 0, 0, 0.5], ["Mg", "4i", 0.3298, 0, 0.8279], ["Cl", "2b", 0, 0.5, 0], ["Cl", "4e", 0.25, 0.25, 0], ["Cl", "4i", 0.1337, 0, 0.6909], ["Cl", "8j", 0.1059, 0.2528, 0.3511]], "relaxed_in": "r²SCAN", "starting_structure": "a calculated one from the Alexandria database"}, "values": {"refractive_index_at_long_wavelengths": 1.71, "electronic_permittivity": 2.92, "refractive_index_at_589_nm": 1.76, "refractive_index_at_589_nm_by_polarisation": {"at 41° from c": 1.74, "along b": 1.74, "at 43° from a": 1.81}, "birefringence_at_long_wavelengths": 0.053, "birefringence_at_589_nm": 0.075, "abbe_number": null, "onset_of_direct_absorption_at_1_per_μm_eV": 3.01, "onset_above_band_gap_eV": 0.66, "onset_of_direct_absorption_at_10_per_μm_eV": 3.09, "direct_absorption_at_589_nm_per_μm": 0, "efficiency_of_an_ideal_solar_cell_0.5_μm_thick_by_direct_absorption_percent": 5.6}, "ground_state": {"method": "r²SCAN", "program": "dft", "energy_above_hull_meV_per_atom": 45, "magnetic_order": "antiferromagnetic"}, "notes_on_the_results": {"notes": ["Every transition is moved up by 1.77 eV, which makes the least direct gap 2.38 eV, as in HSE06. The band gap in HSE06 is 2.35 eV, and without phonons nothing is absorbed between the two.", "The transition across r²SCAN's least direct gap is forbidden or nearly so: its Kane energy 2|p|²/m is under 0.01 eV. No transition at that point up to 3.0 eV higher has a mean Kane energy of 1 eV.", "Direct absorption that is under 1 per μm, but can still matter in a thick piece, begins at the least direct gap of 2.38 eV.", "Some polarisation reaches 1 per μm at 2.72 eV, and at 3.02 eV all of them do, a spread of 0.30 eV. The first polarisation lies along b and the last at 22° from c, 90° apart. In between, the strongest absorption falls back to 0.57 per μm, at 2.87 eV.", "Up to 9 eV, the mean ε₂, smoothed by 0.1 eV, has peaks of 1.4 at 3.5 eV, 0.48 at 4.8 eV and 0.49 at 5.4 eV.", "The mean index rises by 0.0635 from 656 to 486 nm, for an Abbe number of 12.0, which doesn't count, since the crystal absorbs at or near those wavelengths.", "Sunlight (AM1.5G) offers 8.1 mA/cm² above the band gap of 2.35 eV, of which a film 500 nm thick on a mirror, with no reflection at its front, absorbs 3.0. With only the radiative loss of a perfect absorber with that gap, a film's efficiency would be 5.6%. That is as uncertain as the absorption near the edge.", "The shift exceeds the gap that it corrects, so the strength of the absorption near the edge is uncertain. Where that absorption is strong, the index is uncertain too, even at long wavelengths. In a magnet one shift for all transitions is crude, and those within an ion's own shell, which colour many such crystals, are missing.", "The remaining notes are on the crystal's structure and ground state.", "The crystal's relaxation began in space group P-3m1 with 15 atoms in the primitive cell, and didn't keep that symmetry.", "Against the structure on which the magnetic orders were first compared, the lowest one's relaxation strains the crystal by up to 2.1% and shifts atoms by up to 0.45 Å.", "Without a U, the gap in r²SCAN of a compound with moments on an open d shell can be several times too narrow."]}, "run_times": {"this_property": ["HSE06 single point with band energies (30 atoms, 12 k-points, bands at 6 k-points, spin-polarised): 69 s on 32 vCPUs (Intel Xeon).", "r²SCAN single point with independent-particle optics (30 atoms, 72 k-points, 261 bands, k·p interpolation between the k-points, spin-polarised): 4.2 min on 16 vCPUs (Intel Xeon).", "r²SCAN single point with independent-particle optics (30 atoms, 72 k-points, 1 k-point for the optics, 44 empty bands, spin-polarised): 62 s on 16 vCPUs (Intel Xeon).", "Together these used 2.0 vCPU-hours."]}}